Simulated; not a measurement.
{"formula": "EuAg2", "space_group": "Imma", "property": "orbital make-up of the electronic states", "method": {"name": "r²SCAN, with Löwdin's projections of the states", "program": "our DFT code", "known_error": "In our tests on 61 crystals, our DFT code and VASP agreed within 0.05 eV on a centre and 1 point on a share nine times in ten, but another choice of orbitals often changes a share by 10 to 60% of itself, and typically moves a centre by 0.1 eV, or by 0.3 for an early metal's d and 0.7 for a metal's p."}, "notes": ["Our DFT code projects the states on free atoms' orbitals, made orthogonal by Löwdin's method, and our own script averages over energy, so counts and shares are approximate.", "A shell's centre is the mean energy of the middle 80% of its filled states, over all its element's atoms, and its marks are the means around their 10% and 90% points. Its count includes its share of the bonds, so a formally empty shell has one too.", "Energies are from the Fermi level, and states are counted down to −12 eV, or −17 for Eu 5d. A shell may have gaps between its marks, so its centre is a mean and needn't be a level. Weight in a distant band can pull a mark far out, and the centre too.", "Densities of states are of both spins, and are converged to about 5%, except beside narrow peaks and in dips. Those at the Fermi level are averaged over about 0.1 eV, so beside a steep edge they take in its tail.", "The rest of the states lies in shells that aren't named, such as most elements' outer s, or in no orbital, as between the atoms. Most metals' empty p shells aren't projected on, so their neighbours' counts and shares take in part of that weight.", "The d shell of Eu is wide enough to take in part of the neighbours' states, so its weight in the filled states and at the Fermi level can be too high.", "These states are calculated without spin–orbit coupling, which would split Eu 4f.", "The remaining notes are on the crystal's structure and ground state.", "r²SCAN puts Eu's filled 4f levels too high, which narrows the gap of a compound of divalent Eu or closes it, and its volume can be 5% too small.", "r²SCAN can choose the wrong magnetic order in a metal."], "caution": "The crystal's structure or ground state is in some doubt; see the notes after the results.", "values": {"filled_shells": {"Eu 5d": {"electrons_per_atom": 1.6, "centre_eV": -2.4, "lower_mark_eV": -5.5, "upper_mark_eV": -0.4}, "Eu 4f": {"electrons_per_atom": 6.9, "centre_eV": -0.41, "lower_mark_eV": -0.5, "upper_mark_eV": -0.3}, "Ag 4d": {"electrons_per_atom": 9.8, "centre_eV": -5.02, "lower_mark_eV": -5.8, "upper_mark_eV": -4.0}}, "states_at_the_fermi_level_per_eV_per_atom": 0.45, "mean_states_per_eV_per_atom_in_ranges_from_the_fermi_level": {"−1.5 to 0 eV": 1.83, "−0.3 to 0 eV": 0.57, "0 to 0.3 eV": 0.52, "0 to 1.5 eV": 0.68}, "shares_at_the_fermi_level_percent": {"Eu 5d": 41, "Eu 4f": 20, "Ag 4d": 4, "the rest": 35}, "states_at_the_fermi_level_per_eV_per_atom_of_its_element": {"Eu 5d": 0.54, "Eu 4f": 0.27, "Ag 4d": 0.027}}, "structure": {"cell": {"a": 4.772, "b": 7.439, "c": 8.188}, "sites": [["Eu", "4e", 0, 0.25, 0.0437], ["Ag", "8h", 0, 0.0521, 0.6633]], "relaxed_in": "r²SCAN", "starting_structure": "a measured one from the Crystallography Open Database"}, "ground_state": {"method": "r²SCAN", "program": "our DFT code", "energy_above_hull_meV_per_atom": 0, "magnetic_order": "ferromagnetic", "kind_of_order_is_decided_in_this_method": false}, "notes_on_the_results": {"notes": ["Within 1.5 eV of the Fermi level the density of states, per eV and atom and averaged over about 0.1 eV, is highest (10.16) at −0.40 eV. It stays above half of that from −0.53 to −0.33 eV. Within 1.5 eV of the Fermi level it is lowest (0.28) at the lower end of that range.", "The remaining notes are on the crystal's structure and ground state.", "Learned potentials relaxed some other structures of this formula and put them higher, and DFT didn't calculate them, so one may still be lower.", "The magnetic order is undecided, since the lowest states are too close to rank with confidence."]}, "run_times": {"this_property": ["Our DFT code, r²SCAN single point with density of states (6 atoms, 9×9×9 k-mesh, 16×16×16 k-mesh for the density of states, spin-polarised): 99 s on 16 vCPUs (AMD EPYC)."]}}